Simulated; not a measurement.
{"material": "HfMo₂ on 6H-SiC(000-1)", "family": "contacts to silicon carbide", "design": {"semiconductor": "6H-SiC", "face": "(000-1)", "contact": "HfMo2"}, "name": "HfMo₂ on 6H-SiC(000-1)", "semiconductor": "6H-SiC", "semiconductor_face": "(000-1)", "contact": "HfMo2", "contact_structure": "relaxed from COD 1522747", "contact_space_group": "Fd-3m", "spin": "none, so any magnetic order is left out", "terminating_element": null, "segregated_element": null, "method": "Periodic cells of alternating semiconductor and contact, each with two interfaces and its own orientation of the contact, which takes the strain. The learned potential PET-MAD chose each cell's endings and arrangement. Our DFT code then relaxed all but the semiconductor's middle in r²SCAN (PAW, 480 eV). A barrier joins r²SCAN's Fermi level to the bulk's HSE06 band edges through the electrostatic potential in that middle, with spin–orbit coupling in the valence edge. It is the named face's, and the interface energy is the mean of that face's and the opposite one's. The interface energy is against the bulk semiconductor and the strained contact, whose strain energy is the learned potential's, at the chemical potentials given, which are in the middle of any range that is left free, and against the pure element for any added atoms. That with no reservoir has each cell at the potentials that favour it least, of those that the two crystals allow. A relaxation has settled once its forces are under 0.12 eV/Å and the next step promises under 0.03 eV, or once they are under 0.35 eV/Å and two steps have gained under 0.03 eV.", "check_against_measurements": {"summary": "This method failed its comparison with measurements on such contacts. Against 8 published barriers of cleanly laid or reacted contacts on bare 6H-SiC, it was 0.39 eV off (root mean square), and 0.18 eV too high on average. Seven more, on oxygen-covered 3C-SiC, were 0.71 eV too low. Over all 15, the difference between two contacts was 0.51 eV off, which is worse than the 0.41 eV of predicting none, and had the right sign in only 12 of 23 pairs that differ by 0.2 eV or more. Most compounds, and interface energies, are unchecked. The calculated gaps are 0.11 to 0.14 eV under the measured ones in Hara's thesis (Kyoto University). So these values are this method's, and aren't known to be a real contact's.", "properties": {}}, "notes": ["with one cell, the barrier is that of the arrangement found, and another search could give a different one", "on this polar face the barrier is rough, as the potential's slope in the semiconductor's middle is followed in a straight line to the face", "every interface is clean and at 0 K; the search lets the outer 3 to 4 Å of each crystal mix, which for a reactive metal can take up most or all of the contact, as that may be only 11 Å thick", "the search is short and can miss the lowest arrangement, and the barriers have no image lowering or band bending", "the k-mesh is shifted to leave out the zone's centre, so states at a band's very edge aren't sampled; a negative barrier means that the Fermi level lies in the band, and its size is rough", "VASP supplied the band edges' small steps from the k-mesh to the true extrema, and the spin–orbit shift", "the search could add or remove outer atoms, so the element that meets the contact needn't be the one that usually ends this face"], "electron_barrier_eV": 1.37, "hole_barrier_eV": 1.54, "hse06_band_gap_eV": 2.91, "interface_energy_J_per_m2": 0.57, "interface_energy_with_no_reservoir_J_per_m2": 0.89, "values_are": "means over the cells", "cells_without_a_result": 0, "barrier_standard_error_eV": 0.27, "barrier_standard_error_is": "from the 0.27 eV by which such a contact's cells usually scatter", "chemical_potentials_against_the_elements_eV": {"Si": -0.36, "C": -0.36, "Hf": -0.25, "Mo": -0.13}, "cells": [{"contact_face": "(111)", "contact_strains_percent": [-0.2, -0.2], "area_angstrom2": 24.6, "formula": "C21Hf7Mo12Si23", "electron_barrier_eV": 1.37, "hole_barrier_eV": 1.54, "interface_energy_J_per_m2": 0.57, "rough_electron_barrier_at_the_opposite_face_eV": 0.66, "k_mesh": [6, 6, 1], "largest_force_eV_per_angstrom": 0.089, "relaxation_settled": true, "thickest_mixed_layer_angstrom": 0.0, "contact_atoms": 19, "contact_atoms_over_3.6_angstrom_from_the_semiconductors": 12, "structure_from_the_learned_potential": {"lattice_angstrom": [[4.615, 2.664, 0.0], [-4.615, 2.664, 0.0], [-0.005, -0.004, 32.66]], "species": ["Mo", "Mo", "Mo", "Hf", "Mo", "Hf", "Si", "Si", "Si", "C", "C", "C", "Si", "Si", "Si", "C", "C", "C", "Si", "Si", "Si", "C", "C", "C", "Si", "Si", "Si", "C", "C", "C", "Si", "Si", "Si", "C", "C", "C", "Si", "Si", "Si", "C", "C", "C", "Si", "Si", "Si", "C", "C", "C", "Si", "Si", "Hf", "Mo", "Mo", "Mo", "Hf", "Mo", "Hf", "Mo", "Mo", "Mo", "Hf", "Mo", "Hf"], "cartesian_positions_angstrom": [[-0.01, 2.665, -12.205], [-2.288, 3.982, -12.2], [-2.292, 1.351, -12.2], [0.001, 0.004, -10.5], [-1.538, 2.667, -9.837], [1.535, 2.666, -9.819], [-0.04, 3.605, -7.879], [-3.102, 3.494, -7.879], [-1.474, 0.899, -7.879], [1.539, 2.665, -7.308], [-1.539, 2.666, -7.259], [-0.0, 0.002, -7.194], [-1.537, 2.666, -5.352], [0.002, 0.001, -5.317], [1.54, 2.666, -5.376], [1.544, 0.894, -4.731], [-1.544, 0.891, -4.731], [0.003, 3.547, -4.731], [1.538, 0.888, -2.831], [-1.538, 0.888, -2.831], [0.0, 3.553, -2.831], [0.0, 1.776, -2.204], [1.538, 4.441, -2.204], [-1.538, 4.441, -2.204], [0.0, 1.776, -0.317], [1.538, 4.441, -0.317], [-1.538, 4.441, -0.317], [-1.538, 2.664, 0.307], [0.0, 0.0, 0.307], [1.538, 2.664, 0.307], [-1.538, 2.664, 2.2], [0.0, 0.0, 2.2], [1.538, 2.664, 2.2], [0.0, 1.776, 2.831], [1.538, 4.441, 2.831], [-1.538, 4.441, 2.831], [-0.0, 1.774, 4.718], [1.538, 4.439, 4.718], [-1.539, 4.438, 4.718], [1.538, 0.886, 5.35], [-1.539, 0.886, 5.349], [0.0, 3.55, 5.349], [0.028, 3.533, 7.236], [1.537, 0.917, 7.237], [3.049, 3.533, 7.236], [-1.538, 2.661, 7.836], [-0.0, -0.004, 7.838], [1.538, 2.661, 7.884], [-1.532, 2.667, 9.707], [-0.001, 5.328, 9.714], [1.54, 2.663, 10.189], [-0.77, 1.343, 11.732], [-3.057, 2.66, 11.729], [-0.773, 3.983, 11.735], [1.547, 2.663, 13.404], [-4.607, 2.661, 13.957], [-1.529, 2.664, 14.49], [3.084, 2.661, 16.116], [0.776, 1.329, 16.116], [0.777, 3.991, 16.116], [-1.533, 2.664, 17.754], [1.543, 2.661, 18.268], [-4.609, 2.663, 18.84]]}, "structure_relaxed_in_r2scan": {"lattice_angstrom": [[4.615, 2.664, 0.0], [-4.615, 2.664, 0.0], [-0.001, -0.003, 32.65]], "species": ["Mo", "Mo", "Mo", "Hf", "Mo", "Hf", "Si", "Si", "Si", "C", "C", "C", "Si", "Si", "Si", "C", "C", "C", "Si", "Si", "Si", "C", "C", "C", "Si", "Si", "Si", "C", "C", "C", "Si", "Si", "Si", "C", "C", "C", "Si", "Si", "Si", "C", "C", "C", "Si", "Si", "Si", "C", "C", "C", "Si", "Si", "Hf", "Mo", "Mo", "Mo", "Hf", "Mo", "Hf", "Mo", "Mo", "Mo", "Hf", "Mo", "Hf"], "cartesian_positions_angstrom": [[-0.018, 2.666, -12.232], [-2.298, 3.987, -12.232], [-2.299, 1.347, -12.231], [0.0, 0.003, -10.6], [-1.534, 2.663, -9.838], [1.537, 2.665, -9.828], [-0.043, 3.611, -7.891], [-3.107, 3.483, -7.893], [-1.463, 0.894, -7.893], [1.54, 2.663, -7.311], [-1.538, 2.663, -7.249], [0.001, -0.002, -7.175], [-1.538, 2.663, -5.347], [0.0, -0.001, -5.318], [1.539, 2.663, -5.386], [1.543, 0.893, -4.725], [-1.546, 0.888, -4.725], [0.003, 3.544, -4.725], [1.538, 0.888, -2.831], [-1.538, 0.888, -2.831], [0.0, 3.553, -2.831], [0.0, 1.776, -2.204], [1.538, 4.441, -2.204], [-1.538, 4.441, -2.204], [0.0, 1.776, -0.317], [1.538, 4.441, -0.317], [-1.538, 4.441, -0.317], [-1.538, 2.664, 0.307], [0.0, 0.0, 0.307], [1.538, 2.664, 0.307], [-1.538, 2.664, 2.2], [0.0, 0.0, 2.2], [1.538, 2.664, 2.2], [0.0, 1.776, 2.831], [1.538, 4.441, 2.831], [-1.538, 4.441, 2.831], [0.0, 1.776, 4.723], [1.539, 4.441, 4.723], [-1.538, 4.44, 4.723], [1.539, 0.888, 5.348], [-1.538, 0.887, 5.348], [0.001, 3.552, 5.348], [0.027, 3.538, 7.242], [1.539, 0.917, 7.243], [3.051, 3.538, 7.243], [-1.538, 2.664, 7.834], [0.001, 0.0, 7.834], [1.538, 2.664, 7.9], [-1.527, 2.667, 9.695], [0.001, 5.326, 9.696], [1.539, 2.663, 10.199], [-0.768, 1.339, 11.691], [-3.064, 2.661, 11.688], [-0.774, 3.99, 11.695], [1.541, 2.664, 13.33], [-4.61, 2.664, 13.873], [-1.536, 2.663, 14.405], [3.074, 2.664, 16.056], [0.769, 1.333, 16.06], [0.769, 3.995, 16.061], [-1.542, 2.664, 17.703], [1.533, 2.664, 18.225], [-4.616, 2.663, 18.8]]}}], "notes_on_the_results": {"notes": ["the search could add or remove atoms at the chemical potentials given, as if from a reservoir, and the interface energy includes what that gained; had the two crystals been their only source, with pure elements left over, the same cells would give 0.89 J/m², or less if those elements reacted in turn"]}, "run_times": ["structure search with the learned potential PET-MAD (63 atoms): 443 s on 16 vCPUs (Intel Xeon).", "r²SCAN relaxation in our DFT code (63 atoms): 108 s on 16 vCPUs (AMD EPYC).", "r²SCAN single point in our DFT code (63 atoms): 121 s on 16 vCPUs (AMD EPYC)."]}